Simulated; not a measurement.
{"step": "cyclo[C(CH2CH3)(SiCl)CHCHCHCH]* → (EtCp)* + SiCl*", "abbreviations": {"EtCp": "ethylcyclopentadienyl, C7H9"}, "face": "NiSi₂(111)", "about": "Part of a network of reactions for the thermal atomic layer deposition of NiSi2 on itself. The slab was cut from the crystal at rev-vdW-DF2's lattice (a = 5.437 Å), and is 10.9 Å thick, with its lowest 50% of atoms held and Si outermost. In rev-vdW-DF2 it had the lowest surface energy of 18 endings of 9 low-index faces that aren't polar, each in its smallest cell, at chemical potentials midway between those of the film's equilibria with its two neighbouring solids. In rev-vdW-DF2's tests of this slab with Cl, CO and an adatom, a finer k-mesh than the energies' moved an energy of adsorption by up to 0.02 eV (2.5%), a wider cell (where the site was the same) by 0.009 eV (1.1%), and more held layers by 0.01 eV (1.2%), where the percentages are of those energies' mean size.", "method": "Plane-wave PAW DFT in our DFT code. rev-vdW-DF2 made the structures and vibrations, from starts that learned potentials proposed, and r²SCAN+rVV10, optB88-vdW and RPBE are single points on those structures. optB88-vdW is close kin to rev-vdW-DF2, so their agreement shows little, and RPBE has no dispersion, so it binds large fragments too weakly. A star marks what is adsorbed. Each fragment is alone in its cell on a clean face, where a film that grows is crowded and rough. Energies are electronic, with no zero-point energy unless they say so. The slab is Ni36Si72, with its lowest 54 atoms held, in a cell of 1.15 nm² by 30 Å, with a dipole correction. Its k-mesh is 2×2 shifted for structures and 3×3 shifted for energies, which are extrapolated from a Gaussian smearing of 0.2 eV. Each energy had a search for lower electronic states. rev-vdW-DF2's also tested for a magnet, and the other methods have spin only where it found one. Wavenumbers are with the slab held still, so by the reduced mass the stretch of a bond to one of its atoms is too low, by up to about half where that atom is much the lighter. Reactants and products are each at their lowest found, and apart, from runs that aren't among those timed here. Atoms count as bonded within 1.22 times the sum of their covalent radii plus 0.1 Å, and hollows of different stacking aren't told apart.", "search": "The learned potential PET-MAD began 18 scans and 40 guesses with the bonds half made, and refined the lowest, which it also tried at 24 other places. Another learned potential climbed from 32 copies of the lowest tops. DFT tried 4 of the lowest paths, and a lower one may exist. Moves between sites and conformers are taken to be faster than the step. One calculator jumped between all these structures, which is the likely cause of any warning on its trajectory's energy.", "known_errors": ["Against 15 barriers of small molecules on Ru, Rh, Ir and NiAl, derived from measurements (three are those of functionals that match molecular beams, one of them RPBE), the mean absolute error was 0.41 eV (46% of the mean size) in rev-vdW-DF2, 0.50 (55%) in r²SCAN+rVV10, 0.35 (39%) in optB88-vdW and 0.16 (18%) in RPBE. On average rev-vdW-DF2 put the 7 from the gas 0.56 eV (77%) too low, the 5 splittings on the surface 0.29 eV (31%) too low and the 3 recombinations 0.28 eV (22%) too high. In rev-vdW-DF2, 29 differences between them of over 0.2 eV (0.87 on average) were 58% off, and 86% had the right sign. So rev-vdW-DF2 missed our pass mark (0.2 eV and 25%, with differences under 50% off and 85% right in sign). RPBE met it. Trends between faces are barely tested. No measured case had a halogen, a precursor or a large ligand, or was on Mo or a silicide.", "A random 162 steps were searched again on PET-MAD alone, about three times as hard and from another seed. In rev-vdW-DF2 its top was over 0.1 eV lower (about 14% of a typical barrier) in 24, and that much higher in 11. Only 10 of the lower ones were converged saddles that lead to the products, and those were at most 0.5 eV lower.", "As a test of the program alone, VASP made r²SCAN+rVV10 single points on the same structures for 1099 steps of smaller fragments without spin. Its barriers differed from our DFT code's by a mean 0.004 eV (0.6% of their mean size), and by at most 0.03."], "outcome": "On the lowest proposed path DFT found no saddle, and its start relaxed straight to the products. The top is no stationary point: DFT relaxed it with its reacting coordinates held where PET-MAD's path was highest, and with springs on any other bond within the adsorbate that was about to part.", "reaction_energy_eV": {"rev-vdW-DF2": 0.19, "r²SCAN+rVV10": 0.29, "optB88-vdW": 0.14, "RPBE": -0.04, "signs": "differ, but only by RPBE's"}, "in_rev-vdW-DF2": {"apart": {"cyclo[C(CH2CH3)(SiCl)CHCHCHCH]*": "Si to 1 Ni and 2 Si; C to 1 Si (×2)", "(EtCp)*": "C to 1 Si", "SiCl*": "Si to 1 Ni and 2 Si"}, "along_the_path": {"top": {"eV_against_the_top_on_the_structures_mesh": 0.0, "parting_C8–Si9_Å": 2.72, "bonded": "Si to 1 Ni and 2 Si; C to 1 Si"}, "after": {"eV_against_the_top_on_the_structures_mesh": -0.05, "parting_C8–Si9_Å": 3.05, "bonded": "Si to 1 Ni and 2 Si; C to 1 Si"}}, "at_the_top": {"bonds_to_the_slab_Å": {"Si9–Si(s)": [2.36, 2.38], "Si9–Ni(s)": [2.54], "C17–Si(s)": [2.0]}, "own_bonds_Å": {"C1–C5": 1.54, "C5–C8": 1.5, "Si9–Cl10": 2.11, "C8–C11": 1.39, "C11–C13": 1.44, "C13–C15": 1.37, "C8–C17": 1.5, "C15–C17": 1.48}, "bader_charge_e": -0.52, "bader_charges_e": {"C1": 0.03, "C5": 0.06, "C8": -0.08, "Si9": 0.71, "Cl10": -0.74, "C11": -0.05, "C13": -0.03, "C15": -0.06, "C17": -0.54}, "work_function_eV": {"clean": 4.74, "with_it": 4.33}, "d_band_centre_of_the_bonded_atoms_when_clean_eV": -2.67, "largest_move_of_a_slab_atom_Å": 0.12, "wavenumbers_cm-1": "47 57 61 63 75 100 119 128 138 166 202 225 245 309 357 414 485 557 597 654 730 776 808 847 866 906 916 950 975 1015 1029 1047 1091 1143 1211 1218 1285 1296 1356 1366 1417 1427 1443 1452 1514 2904 2939 2956 2957 3008 3014 3099 3109 3126", "structure_Å": "C1 0.00 0.00 4.15; H2 -0.86 0.52 3.70; H3 0.76 0.76 4.38; H4 -0.34 -0.46 5.09; C5 0.57 -1.06 3.20; H6 1.46 -1.53 3.66; H7 0.90 -0.57 2.27; C8 -0.45 -2.12 2.90; Si9 1.29 -3.66 1.49; Cl10 2.52 -4.31 3.08; C11 -0.68 -3.27 3.64; H12 0.03 -3.69 4.37; C13 -1.98 -3.79 3.36; H14 -2.40 -4.71 3.79; C15 -2.62 -2.95 2.50; H16 -3.63 -3.06 2.11; C17 -1.69 -1.87 2.09; H18 -2.08 -0.84 2.22; Ni(s) 2.19 -4.18 -0.82; Si(s) 2.10 -1.94 0.06; Si(s) 0.21 -5.21 0.08; Si(s) -1.64 -1.92 0.10"}}, "notes": ["Another path has a saddle in rev-vdW-DF2, at +0.38 eV from this top."], "run_times": ["a search for a fragment's poses with the learned potential PET-MAD (126 atoms): 1,682 s on 16 vCPUs (Intel Xeon).", "a search for a step's saddles with the learned potential PET-MAD (126 atoms): 1,456 s on 16 vCPUs (AMD EPYC).", "rev-vdW-DF2 search for a saddle and its ends in our DFT code, with the learned potential PET-MAD choosing the steps, 2 runs (126 atoms): 451 to 1,624 s each on 16 vCPUs (AMD EPYC).", "rev-vdW-DF2 relaxation of a slab in our DFT code (108 atoms): 33 s on 16 vCPUs (AMD EPYC).", "rev-vdW-DF2 single point on a slab in our DFT code, with a search for lower electronic states, 3 runs (108 to 126 atoms): 26 to 342 s each on 16 vCPUs (AMD EPYC).", "r²SCAN+rVV10 single point on a slab in our DFT code, with a search for lower electronic states, 2 runs (108 to 126 atoms): 154 to 506 s each on 16 vCPUs (AMD EPYC, Intel Xeon).", "optB88-vdW single point on a slab in our DFT code, with a search for lower electronic states, 2 runs (108 to 126 atoms): 47 to 71 s each on 16 vCPUs (AMD EPYC).", "RPBE single point on a slab in our DFT code, with a search for lower electronic states, 2 runs (108 to 126 atoms): 34 to 60 s each on 16 vCPUs (AMD EPYC).", "searches for saddles and their ends with a learned potential, and not DFT (126 atoms): 16 s on one shared H100.", "rev-vdW-DF2 force constants of an adsorbate by finite differences in our DFT code, 3 runs (126 atoms): 614 to 1,157 s each on 16 vCPUs (AMD EPYC, Intel Xeon)."]}